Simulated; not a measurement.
{"series": "interstitial C in a stack of SiO₂ on the polar faces of 4H-SiC, by its depth at interface 1, the Si face, (0001), of 4H-SiC under SiO₂", "what_changes": "its depth, and with it the local bonds and strain, and the potential of any built-in field, which in a glass is an accident of this small cell", "about": "These values are gathered from the members' own records, and the series may have further members that aren't given here. A pair of members is compared in the methods that have both. The methods disagree on it if two put it in opposite orders, each by more than any stated margin, and it's otherwise too close to tell if one is within that margin. Signs are counted likewise. A percentage is null where the mean size is within the margin. Agreement between methods doesn't show that they're right.", "quantities": [{"quantity": "the formation energy of charge +2, in eV, with atoms exchanged with their elements and the Fermi level at the valence edge of 4H-SiC", "methods_and_checks": ["Plane-wave PAW DFT, with waves that fade out about a cutoff of 510 eV and end at 561, the one k-point (¼, ¼, ¼) and 0.01 eV of Gaussian smearing. The meta-GGA r²SCAN and the screened hybrid HSE06 each relaxed all the atoms, at a fixed lattice. Each cell is a periodic stack of 200 to 350 atoms or so, and a charge's images are corrected for in a model of layered dielectrics. Each charge has the lowest form that a search found near that site with the charge kept at the defect. Where a level lies outside the stack's gap, one of its charges is only metastable, and may lie several eV over a form that gives its carrier to the bands. A layer's band edges are calculated apart, in the same functional on a k-mesh, and lined up by the potential at its inner atoms. They are the bulk material's, and lack a thin layer's confinement, though a monolayer's are those of the lone sheet. A crystal's have r²SCAN's shift from spin–orbit coupling, which nothing else has, and a glass's lie in the tails of its bands. Against 10 measured levels of dangling bonds at Si and SiC under SiO₂, HSE06 was 0.58 eV off on average (28% of the gap). That failed our check, as it did no better between like cases than predicting no change. On Si its +1/0 levels were on average 0.31 eV too low (28%), and its 0/−1 levels 0.13 eV too high (12%). On SiC those of a C adatom over a second-layer C, which may not be the measured centre, were 2.01 eV too high (62%). On the hollow site, which was tried afterwards, its +1/0 level was 0.43 eV too low (13%), and its 0/−1 level 0.92 eV too high (28%). Against 46 measured levels of main-group defects in bulk crystals, placed in the middle of such stacks' channels, HSE06 gave a value for 43, and was 0.13 eV off on average (7% of the gap). That missed our marks, but beat predicting no change between like cases. Against 24 measured levels of transition metals placed likewise, HSE06 was 0.18 eV off on average (13% of the gap). That passed our check. Against 9 measured levels in insulators, which are less surely assigned, HSE06 gave a value for 7, and was 0.54 eV off on average (8% of the insulator's calculated gap), mostly too low. That missed our marks, but beat predicting no change between like cases. Against 36 measured valence offsets at insulators, HSE06 was 0.73 eV off on average (36% of their size), mostly too low. That missed our marks, but beat predicting no change between like cases. HSE06's isotropic hyperfine couplings were a median of 22% from 9 measured ones. That missed our marks, but beat predicting no change between like cases."], "members": [{"member": "6.8 Å into the 4H-SiC from interface 1, the Si face, (0001), of 4H-SiC under SiO₂ (started beside C102)", "HSE06": 3.94, "HISS": 3.61, "r²SCAN": 4.51}, {"member": "4.2 Å into the 4H-SiC from interface 1, the Si face, (0001), of 4H-SiC under SiO₂ (started beside C125)", "HSE06": 3.76, "HISS": 3.41, "r²SCAN": 4.34}, {"member": "0.9 Å into the 4H-SiC from interface 1, the Si face, (0001), of 4H-SiC under SiO₂ (started beside C162)", "note": "In charge +1 the atoms ended in different forms in HSE06 and r²SCAN, so part of their difference is one of structure. ", "HSE06": 3.06, "HISS": 2.67, "r²SCAN": 3.84}, {"member": "1.1 Å into the amorphous SiO₂ from interface 1, the Si face, (0001), of 4H-SiC under SiO₂ (started beside O278)", "note": "In HSE06's charge +2 and 0 one of the stack's own H atoms has left its bond (O190–H191 and C181–H182), which makes another defect. Its energy and levels include that reaction. In HSE06's charge 0, −1 and −2 the added atom has pushed one of the stack's own over 2 Å away. The place given is the added atom's, and the trap may lie several Å from it.", "HSE06": -0.98, "HISS": -1.62, "r²SCAN": -0.2}, {"member": "1.4 Å into the amorphous SiO₂ from interface 1, the Si face, (0001), of 4H-SiC under SiO₂ (started beside O253)", "note": "In HSE06 these atoms have left their sites in the clean stack, by up to 1.8 Å: in charge −1, O253. The energies and levels of such a charge include that rearrangement. In charge −2 the atoms ended in different forms in HSE06 and r²SCAN, so part of their difference is one of structure. In HSE06's charge +2, +1 and 0 one of the stack's own H atoms has left its bond (Si171–H183), which makes another defect. Its energy and levels include that reaction.", "HSE06": 2.51, "HISS": 2.12, "r²SCAN": 3.39}, {"member": "3.2 Å into the amorphous SiO₂ from interface 1, the Si face, (0001), of 4H-SiC under SiO₂ (started beside O232)", "note": "In r²SCAN the search found a lower electronic state for charge −2, whose energy is given without a relaxation of its own. In HSE06 these atoms have left their sites in the clean stack, by up to 1.8 Å: in charge +2, Si215; in charge 0, −1 and −2, O267. The energies and levels of such a charge include that rearrangement.", "HSE06": 3.82, "HISS": 3.41, "r²SCAN": 4.65}, {"member": "3.4 Å into the amorphous SiO₂ from interface 1, the Si face, (0001), of 4H-SiC under SiO₂ (started beside O221)", "note": "In charge +2 and +1 the atoms ended in different forms in HSE06 and r²SCAN, so part of their difference is one of structure. In HSE06's charge +2 the defect's rebonding has left Si176 short of a bond, about 7 Å away and 1.3 Å into the 4H-SiC from interface 1, the Si face, (0001), of 4H-SiC under SiO₂. A carrier on such an atom counts as staying at the defect, but the place given and the model of the images don't follow it there. In HSE06's charge +2, +1, 0 and −1 one of the stack's own H atoms has left its bond (O190–H191), which makes another defect. Its energy and levels include that reaction.", "HISS": 0.3, "r²SCAN": 1.6}]}, {"quantity": "the formation energy of charge 0, in eV, with atoms exchanged with their elements", "methods_and_checks": ["Plane-wave PAW DFT, with waves that fade out about a cutoff of 510 eV and end at 561, the one k-point (¼, ¼, ¼) and 0.01 eV of Gaussian smearing. The meta-GGA r²SCAN and the screened hybrid HSE06 each relaxed all the atoms, at a fixed lattice. Each cell is a periodic stack of 200 to 350 atoms or so, and a charge's images are corrected for in a model of layered dielectrics. Each charge has the lowest form that a search found near that site with the charge kept at the defect. Where a level lies outside the stack's gap, one of its charges is only metastable, and may lie several eV over a form that gives its carrier to the bands. A layer's band edges are calculated apart, in the same functional on a k-mesh, and lined up by the potential at its inner atoms. They are the bulk material's, and lack a thin layer's confinement, though a monolayer's are those of the lone sheet. A crystal's have r²SCAN's shift from spin–orbit coupling, which nothing else has, and a glass's lie in the tails of its bands. Against 10 measured levels of dangling bonds at Si and SiC under SiO₂, HSE06 was 0.58 eV off on average (28% of the gap). That failed our check, as it did no better between like cases than predicting no change. On Si its +1/0 levels were on average 0.31 eV too low (28%), and its 0/−1 levels 0.13 eV too high (12%). On SiC those of a C adatom over a second-layer C, which may not be the measured centre, were 2.01 eV too high (62%). On the hollow site, which was tried afterwards, its +1/0 level was 0.43 eV too low (13%), and its 0/−1 level 0.92 eV too high (28%). Against 46 measured levels of main-group defects in bulk crystals, placed in the middle of such stacks' channels, HSE06 gave a value for 43, and was 0.13 eV off on average (7% of the gap). That missed our marks, but beat predicting no change between like cases. Against 24 measured levels of transition metals placed likewise, HSE06 was 0.18 eV off on average (13% of the gap). That passed our check. Against 9 measured levels in insulators, which are less surely assigned, HSE06 gave a value for 7, and was 0.54 eV off on average (8% of the insulator's calculated gap), mostly too low. That missed our marks, but beat predicting no change between like cases. Against 36 measured valence offsets at insulators, HSE06 was 0.73 eV off on average (36% of their size), mostly too low. That missed our marks, but beat predicting no change between like cases. HSE06's isotropic hyperfine couplings were a median of 22% from 9 measured ones. That missed our marks, but beat predicting no change between like cases."], "members": [{"member": "6.8 Å into the 4H-SiC from interface 1, the Si face, (0001), of 4H-SiC under SiO₂ (started beside C102)", "HSE06": 6.6, "HISS": 6.62, "r²SCAN": 6.42}, {"member": "4.2 Å into the 4H-SiC from interface 1, the Si face, (0001), of 4H-SiC under SiO₂ (started beside C125)", "HSE06": 6.01, "HISS": 5.98, "r²SCAN": 5.85}, {"member": "0.5 Å into the 4H-SiC from interface 1, the Si face, (0001), of 4H-SiC under SiO₂ (started beside C162)", "note": "In charge +1 the atoms ended in different forms in HSE06 and r²SCAN, so part of their difference is one of structure. ", "HSE06": 5.19, "HISS": 5.08, "r²SCAN": 5.0}, {"member": "0.9 Å into the amorphous SiO₂ from interface 1, the Si face, (0001), of 4H-SiC under SiO₂ (started beside O278)", "note": "In HSE06's charge +2 and 0 one of the stack's own H atoms has left its bond (O190–H191 and C181–H182), which makes another defect. Its energy and levels include that reaction. In HSE06's charge 0, −1 and −2 the added atom has pushed one of the stack's own over 2 Å away. The place given is the added atom's, and the trap may lie several Å from it.", "HSE06": 1.62, "HISS": 1.51, "r²SCAN": 1.37}, {"member": "1.0 Å into the amorphous SiO₂ from interface 1, the Si face, (0001), of 4H-SiC under SiO₂ (started beside O253)", "note": "In HSE06 these atoms have left their sites in the clean stack, by up to 1.8 Å: in charge −1, O253. The energies and levels of such a charge include that rearrangement. In charge −2 the atoms ended in different forms in HSE06 and r²SCAN, so part of their difference is one of structure. In HSE06's charge +2, +1 and 0 one of the stack's own H atoms has left its bond (Si171–H183), which makes another defect. Its energy and levels include that reaction.", "HSE06": 3.0, "HISS": 3.17, "r²SCAN": 3.04}, {"member": "2.1 Å into the amorphous SiO₂ from interface 1, the Si face, (0001), of 4H-SiC under SiO₂ (started beside O221)", "note": "In charge +2 and +1 the atoms ended in different forms in HSE06 and r²SCAN, so part of their difference is one of structure. In HSE06's charge +2 the defect's rebonding has left Si176 short of a bond, about 7 Å away and 1.3 Å into the 4H-SiC from interface 1, the Si face, (0001), of 4H-SiC under SiO₂. A carrier on such an atom counts as staying at the defect, but the place given and the model of the images don't follow it there. In HSE06's charge +2, +1, 0 and −1 one of the stack's own H atoms has left its bond (O190–H191), which makes another defect. Its energy and levels include that reaction.", "HSE06": 2.75, "HISS": 2.8, "r²SCAN": 2.78}, {"member": "3.3 Å into the amorphous SiO₂ from interface 1, the Si face, (0001), of 4H-SiC under SiO₂ (started beside O232)", "note": "In r²SCAN the search found a lower electronic state for charge −2, whose energy is given without a relaxation of its own. In HSE06 these atoms have left their sites in the clean stack, by up to 1.8 Å: in charge +2, Si215; in charge 0, −1 and −2, O267. The energies and levels of such a charge include that rearrangement.", "HSE06": 4.64, "HISS": 4.8, "r²SCAN": 4.67}], "agreement": {"margin": 0.05, "all methods": {"on_each_member's_sign": {"agree": 7, "disagree": 0}, "on_each_pair's_order": {"agree": 21, "disagree": 0}}, "HISS against HSE06": {"on_each_member's_sign": {"agree": 7, "disagree": 0}, "on_each_pair's_order": {"agree": 21, "disagree": 0}, "mean_difference": 0.0214, "mean_absolute_difference_as_percent_of_the_mean_size": 2.2, "mean_absolute_difference_in_changes_between_members_as_percent_of_their_mean_size": 6.2}, "r²SCAN against HSE06": {"on_each_member's_sign": {"agree": 7, "disagree": 0}, "on_each_pair's_order": {"agree": 21, "disagree": 0}, "mean_difference": -0.0971, "mean_absolute_difference_as_percent_of_the_mean_size": 3.0, "mean_absolute_difference_in_changes_between_members_as_percent_of_their_mean_size": 6.4}}}, {"quantity": "the level +2/+1, in eV over the valence edge of 4H-SiC", "methods_and_checks": ["Plane-wave PAW DFT, with waves that fade out about a cutoff of 510 eV and end at 561, the one k-point (¼, ¼, ¼) and 0.01 eV of Gaussian smearing. The meta-GGA r²SCAN and the screened hybrid HSE06 each relaxed all the atoms, at a fixed lattice. Each cell is a periodic stack of 200 to 350 atoms or so, and a charge's images are corrected for in a model of layered dielectrics. Each charge has the lowest form that a search found near that site with the charge kept at the defect. Where a level lies outside the stack's gap, one of its charges is only metastable, and may lie several eV over a form that gives its carrier to the bands. A layer's band edges are calculated apart, in the same functional on a k-mesh, and lined up by the potential at its inner atoms. They are the bulk material's, and lack a thin layer's confinement, though a monolayer's are those of the lone sheet. A crystal's have r²SCAN's shift from spin–orbit coupling, which nothing else has, and a glass's lie in the tails of its bands. Against 10 measured levels of dangling bonds at Si and SiC under SiO₂, HSE06 was 0.58 eV off on average (28% of the gap). That failed our check, as it did no better between like cases than predicting no change. On Si its +1/0 levels were on average 0.31 eV too low (28%), and its 0/−1 levels 0.13 eV too high (12%). On SiC those of a C adatom over a second-layer C, which may not be the measured centre, were 2.01 eV too high (62%). On the hollow site, which was tried afterwards, its +1/0 level was 0.43 eV too low (13%), and its 0/−1 level 0.92 eV too high (28%). Against 46 measured levels of main-group defects in bulk crystals, placed in the middle of such stacks' channels, HSE06 gave a value for 43, and was 0.13 eV off on average (7% of the gap). That missed our marks, but beat predicting no change between like cases. Against 24 measured levels of transition metals placed likewise, HSE06 was 0.18 eV off on average (13% of the gap). That passed our check. Against 9 measured levels in insulators, which are less surely assigned, HSE06 gave a value for 7, and was 0.54 eV off on average (8% of the insulator's calculated gap), mostly too low. That missed our marks, but beat predicting no change between like cases. Against 36 measured valence offsets at insulators, HSE06 was 0.73 eV off on average (36% of their size), mostly too low. That missed our marks, but beat predicting no change between like cases. HSE06's isotropic hyperfine couplings were a median of 22% from 9 measured ones. That missed our marks, but beat predicting no change between like cases."], "members": [{"member": "in charge +2, 6.8 Å into the 4H-SiC from interface 1, the Si face, (0001), of 4H-SiC under SiO₂; in charge +1, 6.8 Å into the 4H-SiC from interface 1, the Si face, (0001), of 4H-SiC under SiO₂ (started beside C102)", "HSE06": 0.96, "HISS": 1.12, "TASK": 0.86, "r²SCAN": 0.62}, {"member": "in charge +2, 4.2 Å into the 4H-SiC from interface 1, the Si face, (0001), of 4H-SiC under SiO₂; in charge +1, 4.3 Å into the 4H-SiC from interface 1, the Si face, (0001), of 4H-SiC under SiO₂ (started beside C125)", "HSE06": 0.73, "HISS": 0.87, "TASK": 0.56, "r²SCAN": 0.38}, {"member": "in charge +2, 0.9 Å into the 4H-SiC from interface 1, the Si face, (0001), of 4H-SiC under SiO₂; in charge +1, 0.8 Å into the 4H-SiC from interface 1, the Si face, (0001), of 4H-SiC under SiO₂ (started beside C162)", "note": "In charge +1 the atoms ended in different forms in HSE06 and r²SCAN, so part of their difference is one of structure. ", "HSE06": 0.82, "HISS": 0.93, "TASK": 0.59, "r²SCAN": 0.26}, {"member": "in charge +2, 1.1 Å into the amorphous SiO₂ from interface 1, the Si face, (0001), of 4H-SiC under SiO₂; in charge +1, 0.9 Å into the amorphous SiO₂ from interface 1, the Si face, (0001), of 4H-SiC under SiO₂ (started beside O278)", "note": "In HSE06's charge +2 and 0 one of the stack's own H atoms has left its bond (O190–H191 and C181–H182), which makes another defect. Its energy and levels include that reaction. In HSE06's charge 0, −1 and −2 the added atom has pushed one of the stack's own over 2 Å away. The place given is the added atom's, and the trap may lie several Å from it.", "HSE06": 0.99, "HISS": 1.16, "TASK": -0.16, "r²SCAN": 0.37}, {"member": "in charge +2, 1.4 Å into the amorphous SiO₂ from interface 1, the Si face, (0001), of 4H-SiC under SiO₂; in charge +1, 1.3 Å into the amorphous SiO₂ from interface 1, the Si face, (0001), of 4H-SiC under SiO₂ (started beside O253)", "note": "In HSE06 these two charges are never the lowest together. In HSE06 these atoms have left their sites in the clean stack, by up to 1.8 Å: in charge −1, O253. The energies and levels of such a charge include that rearrangement. In charge −2 the atoms ended in different forms in HSE06 and r²SCAN, so part of their difference is one of structure. In HSE06's charge +2, +1 and 0 one of the stack's own H atoms has left its bond (Si171–H183), which makes another defect. Its energy and levels include that reaction.", "HSE06": 0.61, "HISS": 0.86, "TASK": 0.15, "r²SCAN": 0.11}, {"member": "in charge +2, 3.4 Å into the amorphous SiO₂ from interface 1, the Si face, (0001), of 4H-SiC under SiO₂; in charge +1, 2.0 Å into the amorphous SiO₂ from interface 1, the Si face, (0001), of 4H-SiC under SiO₂ (started beside O221)", "note": "In HSE06 these two charges are never the lowest together. In charge +2 and +1 the atoms ended in different forms in HSE06 and r²SCAN, so part of their difference is one of structure. In HSE06's charge +2 the defect's rebonding has left Si176 short of a bond, about 7 Å away and 1.3 Å into the 4H-SiC from interface 1, the Si face, (0001), of 4H-SiC under SiO₂. A carrier on such an atom counts as staying at the defect, but the place given and the model of the images don't follow it there. In HSE06's charge +2, +1, 0 and −1 one of the stack's own H atoms has left its bond (O190–H191), which makes another defect. Its energy and levels include that reaction.", "HSE06": 1.53, "HISS": 1.83, "TASK": 1.35, "r²SCAN": 1.08}, {"member": "in charge +2, 3.2 Å into the amorphous SiO₂ from interface 1, the Si face, (0001), of 4H-SiC under SiO₂; in charge +1, 3.2 Å into the amorphous SiO₂ from interface 1, the Si face, (0001), of 4H-SiC under SiO₂ (started beside O232)", "note": "In r²SCAN the search found a lower electronic state for charge −2, whose energy is given without a relaxation of its own. In HSE06 these atoms have left their sites in the clean stack, by up to 1.8 Å: in charge +2, Si215; in charge 0, −1 and −2, O267. The energies and levels of such a charge include that rearrangement.", "HSE06": 0.3, "HISS": 0.45, "TASK": -0.31, "r²SCAN": -0.12}], "agreement": {"margin": 0.05, "HISS against HSE06": {"on_each_member's_sign": {"agree": 7, "disagree": 0}, "on_each_pair's_order": {"agree": 19, "disagree": 0, "too_close_to_tell": 2}, "mean_difference": 0.183, "mean_absolute_difference_as_percent_of_the_mean_size": 21.5, "mean_absolute_difference_in_changes_between_members_as_percent_of_their_mean_size": 17.3}, "TASK against HSE06": {"on_each_member's_sign": {"agree": 5, "disagree": 2}, "on_each_pair's_order": {"agree": 16, "disagree": 3, "too_close_to_tell": 2}, "mean_difference": -0.414, "mean_absolute_difference_as_percent_of_the_mean_size": 48.8, "mean_absolute_difference_in_changes_between_members_as_percent_of_their_mean_size": 92.1}, "r²SCAN against HSE06": {"on_each_member's_sign": {"agree": 6, "disagree": 1}, "on_each_pair's_order": {"agree": 18, "disagree": 1, "too_close_to_tell": 2}, "mean_difference": -0.463, "mean_absolute_difference_as_percent_of_the_mean_size": 54.5, "mean_absolute_difference_in_changes_between_members_as_percent_of_their_mean_size": 28.6}}}, {"quantity": "the level +1/0, in eV over the valence edge of 4H-SiC", "methods_and_checks": ["Plane-wave PAW DFT, with waves that fade out about a cutoff of 510 eV and end at 561, the one k-point (¼, ¼, ¼) and 0.01 eV of Gaussian smearing. The meta-GGA r²SCAN and the screened hybrid HSE06 each relaxed all the atoms, at a fixed lattice. Each cell is a periodic stack of 200 to 350 atoms or so, and a charge's images are corrected for in a model of layered dielectrics. Each charge has the lowest form that a search found near that site with the charge kept at the defect. Where a level lies outside the stack's gap, one of its charges is only metastable, and may lie several eV over a form that gives its carrier to the bands. A layer's band edges are calculated apart, in the same functional on a k-mesh, and lined up by the potential at its inner atoms. They are the bulk material's, and lack a thin layer's confinement, though a monolayer's are those of the lone sheet. A crystal's have r²SCAN's shift from spin–orbit coupling, which nothing else has, and a glass's lie in the tails of its bands. Against 10 measured levels of dangling bonds at Si and SiC under SiO₂, HSE06 was 0.58 eV off on average (28% of the gap). That failed our check, as it did no better between like cases than predicting no change. On Si its +1/0 levels were on average 0.31 eV too low (28%), and its 0/−1 levels 0.13 eV too high (12%). On SiC those of a C adatom over a second-layer C, which may not be the measured centre, were 2.01 eV too high (62%). On the hollow site, which was tried afterwards, its +1/0 level was 0.43 eV too low (13%), and its 0/−1 level 0.92 eV too high (28%). Against 46 measured levels of main-group defects in bulk crystals, placed in the middle of such stacks' channels, HSE06 gave a value for 43, and was 0.13 eV off on average (7% of the gap). That missed our marks, but beat predicting no change between like cases. Against 24 measured levels of transition metals placed likewise, HSE06 was 0.18 eV off on average (13% of the gap). That passed our check. Against 9 measured levels in insulators, which are less surely assigned, HSE06 gave a value for 7, and was 0.54 eV off on average (8% of the insulator's calculated gap), mostly too low. That missed our marks, but beat predicting no change between like cases. Against 36 measured valence offsets at insulators, HSE06 was 0.73 eV off on average (36% of their size), mostly too low. That missed our marks, but beat predicting no change between like cases. HSE06's isotropic hyperfine couplings were a median of 22% from 9 measured ones. That missed our marks, but beat predicting no change between like cases."], "members": [{"member": "in charge +1, 6.8 Å into the 4H-SiC from interface 1, the Si face, (0001), of 4H-SiC under SiO₂; in charge 0, 6.8 Å into the 4H-SiC from interface 1, the Si face, (0001), of 4H-SiC under SiO₂ (started beside C102)", "HSE06": 1.7, "HISS": 1.88, "TASK": 1.44, "r²SCAN": 1.29}, {"member": "in charge +1, 4.3 Å into the 4H-SiC from interface 1, the Si face, (0001), of 4H-SiC under SiO₂; in charge 0, 4.2 Å into the 4H-SiC from interface 1, the Si face, (0001), of 4H-SiC under SiO₂ (started beside C125)", "HSE06": 1.51, "HISS": 1.69, "TASK": 1.35, "r²SCAN": 1.13}, {"member": "in charge +1, 0.8 Å into the 4H-SiC from interface 1, the Si face, (0001), of 4H-SiC under SiO₂; in charge 0, 0.5 Å into the 4H-SiC from interface 1, the Si face, (0001), of 4H-SiC under SiO₂ (started beside C162)", "note": "In charge +1 the atoms ended in different forms in HSE06 and r²SCAN, so part of their difference is one of structure. ", "HSE06": 1.31, "HISS": 1.48, "TASK": 0.75, "r²SCAN": 0.89}, {"member": "in charge +1, 0.9 Å into the amorphous SiO₂ from interface 1, the Si face, (0001), of 4H-SiC under SiO₂; in charge 0, 0.9 Å into the amorphous SiO₂ from interface 1, the Si face, (0001), of 4H-SiC under SiO₂ (started beside O278)", "note": "In HSE06's charge +2 and 0 one of the stack's own H atoms has left its bond (O190–H191 and C181–H182), which makes another defect. Its energy and levels include that reaction. In HSE06's charge 0, −1 and −2 the added atom has pushed one of the stack's own over 2 Å away. The place given is the added atom's, and the trap may lie several Å from it.", "HSE06": 1.61, "HISS": 1.97, "TASK": 1.19, "r²SCAN": 1.2}, {"member": "in charge +1, 1.3 Å into the amorphous SiO₂ from interface 1, the Si face, (0001), of 4H-SiC under SiO₂; in charge 0, 1.0 Å into the amorphous SiO₂ from interface 1, the Si face, (0001), of 4H-SiC under SiO₂ (started beside O253)", "note": "In HSE06 these two charges are never the lowest together. In HSE06 these atoms have left their sites in the clean stack, by up to 1.8 Å: in charge −1, O253. The energies and levels of such a charge include that rearrangement. In charge −2 the atoms ended in different forms in HSE06 and r²SCAN, so part of their difference is one of structure. In HSE06's charge +2, +1 and 0 one of the stack's own H atoms has left its bond (Si171–H183), which makes another defect. Its energy and levels include that reaction.", "HSE06": -0.12, "HISS": 0.19, "TASK": -0.58, "r²SCAN": -0.46}, {"member": "in charge +1, 2.0 Å into the amorphous SiO₂ from interface 1, the Si face, (0001), of 4H-SiC under SiO₂; in charge 0, 2.1 Å into the amorphous SiO₂ from interface 1, the Si face, (0001), of 4H-SiC under SiO₂ (started beside O221)", "note": "In HSE06 these two charges are never the lowest together. In charge +2 and +1 the atoms ended in different forms in HSE06 and r²SCAN, so part of their difference is one of structure. In HSE06's charge +2 the defect's rebonding has left Si176 short of a bond, about 7 Å away and 1.3 Å into the 4H-SiC from interface 1, the Si face, (0001), of 4H-SiC under SiO₂. A carrier on such an atom counts as staying at the defect, but the place given and the model of the images don't follow it there. In HSE06's charge +2, +1, 0 and −1 one of the stack's own H atoms has left its bond (O190–H191), which makes another defect. Its energy and levels include that reaction.", "HSE06": 0.3, "HISS": 0.66, "TASK": -0.06, "r²SCAN": 0.11}, {"member": "in charge +1, 3.2 Å into the amorphous SiO₂ from interface 1, the Si face, (0001), of 4H-SiC under SiO₂; in charge 0, 3.3 Å into the amorphous SiO₂ from interface 1, the Si face, (0001), of 4H-SiC under SiO₂ (started beside O232)", "note": "In r²SCAN the search found a lower electronic state for charge −2, whose energy is given without a relaxation of its own. In HSE06 these atoms have left their sites in the clean stack, by up to 1.8 Å: in charge +2, Si215; in charge 0, −1 and −2, O267. The energies and levels of such a charge include that rearrangement.", "HSE06": 0.53, "HISS": 0.94, "TASK": 0.38, "r²SCAN": 0.14}], "agreement": {"margin": 0.05, "HISS against HSE06": {"on_each_member's_sign": {"agree": 6, "disagree": 1}, "on_each_pair's_order": {"agree": 20, "disagree": 1}, "mean_difference": 0.281, "mean_absolute_difference_as_percent_of_the_mean_size": 27.8, "mean_absolute_difference_in_changes_between_members_as_percent_of_their_mean_size": 13.9}, "TASK against HSE06": {"on_each_member's_sign": {"agree": 6, "disagree": 1}, "on_each_pair's_order": {"agree": 20, "disagree": 1}, "mean_difference": -0.339, "mean_absolute_difference_as_percent_of_the_mean_size": 33.5, "mean_absolute_difference_in_changes_between_members_as_percent_of_their_mean_size": 22.0}, "r²SCAN against HSE06": {"on_each_member's_sign": {"agree": 7, "disagree": 0}, "on_each_pair's_order": {"agree": 20, "disagree": 0, "too_close_to_tell": 1}, "mean_difference": -0.363, "mean_absolute_difference_as_percent_of_the_mean_size": 35.9, "mean_absolute_difference_in_changes_between_members_as_percent_of_their_mean_size": 9.5}}}, {"quantity": "the formation energy of charge +1, in eV, with atoms exchanged with their elements and the Fermi level at the valence edge of 4H-SiC", "methods_and_checks": ["Plane-wave PAW DFT, with waves that fade out about a cutoff of 510 eV and end at 561, the one k-point (¼, ¼, ¼) and 0.01 eV of Gaussian smearing. The meta-GGA r²SCAN and the screened hybrid HSE06 each relaxed all the atoms, at a fixed lattice. Each cell is a periodic stack of 200 to 350 atoms or so, and a charge's images are corrected for in a model of layered dielectrics. Each charge has the lowest form that a search found near that site with the charge kept at the defect. Where a level lies outside the stack's gap, one of its charges is only metastable, and may lie several eV over a form that gives its carrier to the bands. A layer's band edges are calculated apart, in the same functional on a k-mesh, and lined up by the potential at its inner atoms. They are the bulk material's, and lack a thin layer's confinement, though a monolayer's are those of the lone sheet. A crystal's have r²SCAN's shift from spin–orbit coupling, which nothing else has, and a glass's lie in the tails of its bands. Against 10 measured levels of dangling bonds at Si and SiC under SiO₂, HSE06 was 0.58 eV off on average (28% of the gap). That failed our check, as it did no better between like cases than predicting no change. On Si its +1/0 levels were on average 0.31 eV too low (28%), and its 0/−1 levels 0.13 eV too high (12%). On SiC those of a C adatom over a second-layer C, which may not be the measured centre, were 2.01 eV too high (62%). On the hollow site, which was tried afterwards, its +1/0 level was 0.43 eV too low (13%), and its 0/−1 level 0.92 eV too high (28%). Against 46 measured levels of main-group defects in bulk crystals, placed in the middle of such stacks' channels, HSE06 gave a value for 43, and was 0.13 eV off on average (7% of the gap). That missed our marks, but beat predicting no change between like cases. Against 24 measured levels of transition metals placed likewise, HSE06 was 0.18 eV off on average (13% of the gap). That passed our check. Against 9 measured levels in insulators, which are less surely assigned, HSE06 gave a value for 7, and was 0.54 eV off on average (8% of the insulator's calculated gap), mostly too low. That missed our marks, but beat predicting no change between like cases. Against 36 measured valence offsets at insulators, HSE06 was 0.73 eV off on average (36% of their size), mostly too low. That missed our marks, but beat predicting no change between like cases. HSE06's isotropic hyperfine couplings were a median of 22% from 9 measured ones. That missed our marks, but beat predicting no change between like cases."], "members": [{"member": "6.8 Å into the 4H-SiC from interface 1, the Si face, (0001), of 4H-SiC under SiO₂ (started beside C102)", "HSE06": 4.91, "HISS": 4.74, "r²SCAN": 5.13}, {"member": "4.3 Å into the 4H-SiC from interface 1, the Si face, (0001), of 4H-SiC under SiO₂ (started beside C125)", "HSE06": 4.49, "HISS": 4.29, "r²SCAN": 4.72}, {"member": "0.8 Å into the 4H-SiC from interface 1, the Si face, (0001), of 4H-SiC under SiO₂ (started beside C162)", "note": "In charge +1 the atoms ended in different forms in HSE06 and r²SCAN, so part of their difference is one of structure. ", "HSE06": 3.87, "HISS": 3.6, "r²SCAN": 4.1}, {"member": "0.9 Å into the amorphous SiO₂ from interface 1, the Si face, (0001), of 4H-SiC under SiO₂ (started beside O278)", "note": "In HSE06's charge +2 and 0 one of the stack's own H atoms has left its bond (O190–H191 and C181–H182), which makes another defect. Its energy and levels include that reaction. In HSE06's charge 0, −1 and −2 the added atom has pushed one of the stack's own over 2 Å away. The place given is the added atom's, and the trap may lie several Å from it.", "HSE06": 0.01, "HISS": -0.47, "r²SCAN": 0.18}, {"member": "1.3 Å into the amorphous SiO₂ from interface 1, the Si face, (0001), of 4H-SiC under SiO₂ (started beside O253)", "note": "In HSE06 these atoms have left their sites in the clean stack, by up to 1.8 Å: in charge −1, O253. The energies and levels of such a charge include that rearrangement. In charge −2 the atoms ended in different forms in HSE06 and r²SCAN, so part of their difference is one of structure. In HSE06's charge +2, +1 and 0 one of the stack's own H atoms has left its bond (Si171–H183), which makes another defect. Its energy and levels include that reaction.", "HSE06": 3.12, "HISS": 2.98, "r²SCAN": 3.51}, {"member": "2.0 Å into the amorphous SiO₂ from interface 1, the Si face, (0001), of 4H-SiC under SiO₂ (started beside O221)", "note": "In charge +2 and +1 the atoms ended in different forms in HSE06 and r²SCAN, so part of their difference is one of structure. In HSE06's charge +2 the defect's rebonding has left Si176 short of a bond, about 7 Å away and 1.3 Å into the 4H-SiC from interface 1, the Si face, (0001), of 4H-SiC under SiO₂. A carrier on such an atom counts as staying at the defect, but the place given and the model of the images don't follow it there. In HSE06's charge +2, +1, 0 and −1 one of the stack's own H atoms has left its bond (O190–H191), which makes another defect. Its energy and levels include that reaction.", "HSE06": 2.45, "HISS": 2.13, "r²SCAN": 2.68}, {"member": "3.2 Å into the amorphous SiO₂ from interface 1, the Si face, (0001), of 4H-SiC under SiO₂ (started beside O232)", "note": "In r²SCAN the search found a lower electronic state for charge −2, whose energy is given without a relaxation of its own. In HSE06 these atoms have left their sites in the clean stack, by up to 1.8 Å: in charge +2, Si215; in charge 0, −1 and −2, O267. The energies and levels of such a charge include that rearrangement.", "HSE06": 4.12, "HISS": 3.87, "r²SCAN": 4.53}], "agreement": {"margin": 0.05, "all methods": {"on_each_member's_sign": {"agree": 6, "disagree": 1}, "on_each_pair's_order": {"agree": 21, "disagree": 0}}, "HISS against HSE06": {"on_each_member's_sign": {"agree": 6, "disagree": 0, "too_close_to_tell": 1}, "on_each_pair's_order": {"agree": 21, "disagree": 0}, "mean_difference": -0.261, "mean_absolute_difference_as_percent_of_the_mean_size": 8.0, "mean_absolute_difference_in_changes_between_members_as_percent_of_their_mean_size": 7.0}, "r²SCAN against HSE06": {"on_each_member's_sign": {"agree": 6, "disagree": 0, "too_close_to_tell": 1}, "on_each_pair's_order": {"agree": 21, "disagree": 0}, "mean_difference": 0.269, "mean_absolute_difference_as_percent_of_the_mean_size": 8.2, "mean_absolute_difference_in_changes_between_members_as_percent_of_their_mean_size": 5.4}}}, {"quantity": "the level 0/−1, in eV over the valence edge of 4H-SiC", "methods_and_checks": ["Plane-wave PAW DFT, with waves that fade out about a cutoff of 510 eV and end at 561, the one k-point (¼, ¼, ¼) and 0.01 eV of Gaussian smearing. The meta-GGA r²SCAN and the screened hybrid HSE06 each relaxed all the atoms, at a fixed lattice. Each cell is a periodic stack of 200 to 350 atoms or so, and a charge's images are corrected for in a model of layered dielectrics. Each charge has the lowest form that a search found near that site with the charge kept at the defect. Where a level lies outside the stack's gap, one of its charges is only metastable, and may lie several eV over a form that gives its carrier to the bands. A layer's band edges are calculated apart, in the same functional on a k-mesh, and lined up by the potential at its inner atoms. They are the bulk material's, and lack a thin layer's confinement, though a monolayer's are those of the lone sheet. A crystal's have r²SCAN's shift from spin–orbit coupling, which nothing else has, and a glass's lie in the tails of its bands. Against 10 measured levels of dangling bonds at Si and SiC under SiO₂, HSE06 was 0.58 eV off on average (28% of the gap). That failed our check, as it did no better between like cases than predicting no change. On Si its +1/0 levels were on average 0.31 eV too low (28%), and its 0/−1 levels 0.13 eV too high (12%). On SiC those of a C adatom over a second-layer C, which may not be the measured centre, were 2.01 eV too high (62%). On the hollow site, which was tried afterwards, its +1/0 level was 0.43 eV too low (13%), and its 0/−1 level 0.92 eV too high (28%). Against 46 measured levels of main-group defects in bulk crystals, placed in the middle of such stacks' channels, HSE06 gave a value for 43, and was 0.13 eV off on average (7% of the gap). That missed our marks, but beat predicting no change between like cases. Against 24 measured levels of transition metals placed likewise, HSE06 was 0.18 eV off on average (13% of the gap). That passed our check. Against 9 measured levels in insulators, which are less surely assigned, HSE06 gave a value for 7, and was 0.54 eV off on average (8% of the insulator's calculated gap), mostly too low. That missed our marks, but beat predicting no change between like cases. Against 36 measured valence offsets at insulators, HSE06 was 0.73 eV off on average (36% of their size), mostly too low. That missed our marks, but beat predicting no change between like cases. HSE06's isotropic hyperfine couplings were a median of 22% from 9 measured ones. That missed our marks, but beat predicting no change between like cases."], "members": [{"member": "in charge 0, 6.8 Å into the 4H-SiC from interface 1, the Si face, (0001), of 4H-SiC under SiO₂; in charge −1, 6.7 Å into the 4H-SiC from interface 1, the Si face, (0001), of 4H-SiC under SiO₂ (started beside C102)", "HISS": 2.77}, {"member": "in charge 0, 4.2 Å into the 4H-SiC from interface 1, the Si face, (0001), of 4H-SiC under SiO₂; in charge −1, 3.1 Å into the 4H-SiC from interface 1, the Si face, (0001), of 4H-SiC under SiO₂ (started beside C125)", "HSE06": 2.6, "HISS": 3.16, "TASK": 2.16}, {"member": "in charge 0, 0.5 Å into the 4H-SiC from interface 1, the Si face, (0001), of 4H-SiC under SiO₂; in charge −1, 1.5 Å into the 4H-SiC from interface 1, the Si face, (0001), of 4H-SiC under SiO₂ (started beside C162)", "note": "In charge +1 the atoms ended in different forms in HSE06 and r²SCAN, so part of their difference is one of structure. ", "HSE06": 2.38, "HISS": 2.83, "TASK": 2.01, "r²SCAN": 2.02}, {"member": "in charge 0, 0.9 Å into the amorphous SiO₂ from interface 1, the Si face, (0001), of 4H-SiC under SiO₂; in charge −1, 1.0 Å into the amorphous SiO₂ from interface 1, the Si face, (0001), of 4H-SiC under SiO₂ (started beside O278)", "note": "In HSE06's charge +2 and 0 one of the stack's own H atoms has left its bond (O190–H191 and C181–H182), which makes another defect. Its energy and levels include that reaction. In HSE06's charge 0, −1 and −2 the added atom has pushed one of the stack's own over 2 Å away. The place given is the added atom's, and the trap may lie several Å from it.", "HSE06": 2.33, "HISS": 2.75, "TASK": 2.31, "r²SCAN": 1.91}, {"member": "in charge 0, 1.0 Å into the amorphous SiO₂ from interface 1, the Si face, (0001), of 4H-SiC under SiO₂; in charge −1, 0.9 Å into the amorphous SiO₂ from interface 1, the Si face, (0001), of 4H-SiC under SiO₂ (started beside O253)", "note": "In HSE06 these two charges are never the lowest together. In HSE06 these atoms have left their sites in the clean stack, by up to 1.8 Å: in charge −1, O253. The energies and levels of such a charge include that rearrangement. In charge −2 the atoms ended in different forms in HSE06 and r²SCAN, so part of their difference is one of structure. In HSE06's charge +2, +1 and 0 one of the stack's own H atoms has left its bond (Si171–H183), which makes another defect. Its energy and levels include that reaction.", "HSE06": 4.25, "HISS": 4.64, "TASK": 4.18, "r²SCAN": 3.69}, {"member": "in charge 0, 2.1 Å into the amorphous SiO₂ from interface 1, the Si face, (0001), of 4H-SiC under SiO₂; in charge −1, 3.1 Å into the amorphous SiO₂ from interface 1, the Si face, (0001), of 4H-SiC under SiO₂ (started beside O221)", "note": "In charge +2 and +1 the atoms ended in different forms in HSE06 and r²SCAN, so part of their difference is one of structure. In HSE06's charge +2 the defect's rebonding has left Si176 short of a bond, about 7 Å away and 1.3 Å into the 4H-SiC from interface 1, the Si face, (0001), of 4H-SiC under SiO₂. A carrier on such an atom counts as staying at the defect, but the place given and the model of the images don't follow it there. In HSE06's charge +2, +1, 0 and −1 one of the stack's own H atoms has left its bond (O190–H191), which makes another defect. Its energy and levels include that reaction.", "HSE06": 3.72, "HISS": 4.11, "TASK": 3.34, "r²SCAN": 3.08}, {"member": "in charge 0, 3.3 Å into the amorphous SiO₂ from interface 1, the Si face, (0001), of 4H-SiC under SiO₂; in charge −1, 3.3 Å into the amorphous SiO₂ from interface 1, the Si face, (0001), of 4H-SiC under SiO₂ (started beside O232)", "note": "In r²SCAN the search found a lower electronic state for charge −2, whose energy is given without a relaxation of its own. In HSE06 these atoms have left their sites in the clean stack, by up to 1.8 Å: in charge +2, Si215; in charge 0, −1 and −2, O267. The energies and levels of such a charge include that rearrangement.", "HSE06": 2.71, "HISS": 3.05, "TASK": 2.37, "r²SCAN": 2.14}]}, {"quantity": "the formation energy of charge −1, in eV, with atoms exchanged with their elements and the Fermi level at the valence edge of 4H-SiC", "methods_and_checks": ["Plane-wave PAW DFT, with waves that fade out about a cutoff of 510 eV and end at 561, the one k-point (¼, ¼, ¼) and 0.01 eV of Gaussian smearing. The meta-GGA r²SCAN and the screened hybrid HSE06 each relaxed all the atoms, at a fixed lattice. Each cell is a periodic stack of 200 to 350 atoms or so, and a charge's images are corrected for in a model of layered dielectrics. Each charge has the lowest form that a search found near that site with the charge kept at the defect. Where a level lies outside the stack's gap, one of its charges is only metastable, and may lie several eV over a form that gives its carrier to the bands. A layer's band edges are calculated apart, in the same functional on a k-mesh, and lined up by the potential at its inner atoms. They are the bulk material's, and lack a thin layer's confinement, though a monolayer's are those of the lone sheet. A crystal's have r²SCAN's shift from spin–orbit coupling, which nothing else has, and a glass's lie in the tails of its bands. Against 10 measured levels of dangling bonds at Si and SiC under SiO₂, HSE06 was 0.58 eV off on average (28% of the gap). That failed our check, as it did no better between like cases than predicting no change. On Si its +1/0 levels were on average 0.31 eV too low (28%), and its 0/−1 levels 0.13 eV too high (12%). On SiC those of a C adatom over a second-layer C, which may not be the measured centre, were 2.01 eV too high (62%). On the hollow site, which was tried afterwards, its +1/0 level was 0.43 eV too low (13%), and its 0/−1 level 0.92 eV too high (28%). Against 46 measured levels of main-group defects in bulk crystals, placed in the middle of such stacks' channels, HSE06 gave a value for 43, and was 0.13 eV off on average (7% of the gap). That missed our marks, but beat predicting no change between like cases. Against 24 measured levels of transition metals placed likewise, HSE06 was 0.18 eV off on average (13% of the gap). That passed our check. Against 9 measured levels in insulators, which are less surely assigned, HSE06 gave a value for 7, and was 0.54 eV off on average (8% of the insulator's calculated gap), mostly too low. That missed our marks, but beat predicting no change between like cases. Against 36 measured valence offsets at insulators, HSE06 was 0.73 eV off on average (36% of their size), mostly too low. That missed our marks, but beat predicting no change between like cases. HSE06's isotropic hyperfine couplings were a median of 22% from 9 measured ones. That missed our marks, but beat predicting no change between like cases."], "members": [{"member": "6.7 Å into the 4H-SiC from interface 1, the Si face, (0001), of 4H-SiC under SiO₂ (started beside C102)", "HSE06": 8.99, "HISS": 9.39, "r²SCAN": 8.47}, {"member": "3.1 Å into the 4H-SiC from interface 1, the Si face, (0001), of 4H-SiC under SiO₂ (started beside C125)", "HSE06": 8.61, "HISS": 9.14, "r²SCAN": 8.07}, {"member": "1.5 Å into the 4H-SiC from interface 1, the Si face, (0001), of 4H-SiC under SiO₂ (started beside C162)", "note": "In charge +1 the atoms ended in different forms in HSE06 and r²SCAN, so part of their difference is one of structure. ", "HSE06": 7.56, "HISS": 7.9, "r²SCAN": 7.01}, {"member": "0.9 Å into the amorphous SiO₂ from interface 1, the Si face, (0001), of 4H-SiC under SiO₂ (started beside O253)", "note": "In HSE06 these atoms have left their sites in the clean stack, by up to 1.8 Å: in charge −1, O253. The energies and levels of such a charge include that rearrangement. In charge −2 the atoms ended in different forms in HSE06 and r²SCAN, so part of their difference is one of structure. In HSE06's charge +2, +1 and 0 one of the stack's own H atoms has left its bond (Si171–H183), which makes another defect. Its energy and levels include that reaction.", "HSE06": 7.25, "HISS": 7.82, "r²SCAN": 6.73}, {"member": "1.0 Å into the amorphous SiO₂ from interface 1, the Si face, (0001), of 4H-SiC under SiO₂ (started beside O278)", "note": "In HSE06's charge +2 and 0 one of the stack's own H atoms has left its bond (O190–H191 and C181–H182), which makes another defect. Its energy and levels include that reaction. In HSE06's charge 0, −1 and −2 the added atom has pushed one of the stack's own over 2 Å away. The place given is the added atom's, and the trap may lie several Å from it.", "HSE06": 3.95, "HISS": 4.26, "r²SCAN": 3.28}, {"member": "3.1 Å into the amorphous SiO₂ from interface 1, the Si face, (0001), of 4H-SiC under SiO₂ (started beside O221)", "note": "In charge +2 and +1 the atoms ended in different forms in HSE06 and r²SCAN, so part of their difference is one of structure. In HSE06's charge +2 the defect's rebonding has left Si176 short of a bond, about 7 Å away and 1.3 Å into the 4H-SiC from interface 1, the Si face, (0001), of 4H-SiC under SiO₂. A carrier on such an atom counts as staying at the defect, but the place given and the model of the images don't follow it there. In HSE06's charge +2, +1, 0 and −1 one of the stack's own H atoms has left its bond (O190–H191), which makes another defect. Its energy and levels include that reaction.", "HSE06": 6.48, "HISS": 6.91, "r²SCAN": 5.87}, {"member": "3.3 Å into the amorphous SiO₂ from interface 1, the Si face, (0001), of 4H-SiC under SiO₂ (started beside O232)", "note": "In r²SCAN the search found a lower electronic state for charge −2, whose energy is given without a relaxation of its own. In HSE06 these atoms have left their sites in the clean stack, by up to 1.8 Å: in charge +2, Si215; in charge 0, −1 and −2, O267. The energies and levels of such a charge include that rearrangement.", "HSE06": 7.35, "HISS": 7.85, "r²SCAN": 6.81}], "agreement": {"margin": 0.05, "all methods": {"on_each_member's_sign": {"agree": 7, "disagree": 0}, "on_each_pair's_order": {"agree": 19, "disagree": 0, "too_close_to_tell": 2}}, "HISS against HSE06": {"on_each_member's_sign": {"agree": 7, "disagree": 0}, "on_each_pair's_order": {"agree": 19, "disagree": 0, "too_close_to_tell": 2}, "mean_difference": 0.44, "mean_absolute_difference_as_percent_of_the_mean_size": 6.1, "mean_absolute_difference_in_changes_between_members_as_percent_of_their_mean_size": 6.4}, "r²SCAN against HSE06": {"on_each_member's_sign": {"agree": 7, "disagree": 0}, "on_each_pair's_order": {"agree": 21, "disagree": 0}, "mean_difference": -0.564, "mean_absolute_difference_as_percent_of_the_mean_size": 7.9, "mean_absolute_difference_in_changes_between_members_as_percent_of_their_mean_size": 3.3}}}, {"quantity": "the level −1/−2, in eV over the valence edge of 4H-SiC", "methods_and_checks": ["Plane-wave PAW DFT, with waves that fade out about a cutoff of 510 eV and end at 561, the one k-point (¼, ¼, ¼) and 0.01 eV of Gaussian smearing. The meta-GGA r²SCAN and the screened hybrid HSE06 each relaxed all the atoms, at a fixed lattice. Each cell is a periodic stack of 200 to 350 atoms or so, and a charge's images are corrected for in a model of layered dielectrics. Each charge has the lowest form that a search found near that site with the charge kept at the defect. Where a level lies outside the stack's gap, one of its charges is only metastable, and may lie several eV over a form that gives its carrier to the bands. A layer's band edges are calculated apart, in the same functional on a k-mesh, and lined up by the potential at its inner atoms. They are the bulk material's, and lack a thin layer's confinement, though a monolayer's are those of the lone sheet. A crystal's have r²SCAN's shift from spin–orbit coupling, which nothing else has, and a glass's lie in the tails of its bands. Against 10 measured levels of dangling bonds at Si and SiC under SiO₂, HSE06 was 0.58 eV off on average (28% of the gap). That failed our check, as it did no better between like cases than predicting no change. On Si its +1/0 levels were on average 0.31 eV too low (28%), and its 0/−1 levels 0.13 eV too high (12%). On SiC those of a C adatom over a second-layer C, which may not be the measured centre, were 2.01 eV too high (62%). On the hollow site, which was tried afterwards, its +1/0 level was 0.43 eV too low (13%), and its 0/−1 level 0.92 eV too high (28%). Against 46 measured levels of main-group defects in bulk crystals, placed in the middle of such stacks' channels, HSE06 gave a value for 43, and was 0.13 eV off on average (7% of the gap). That missed our marks, but beat predicting no change between like cases. Against 24 measured levels of transition metals placed likewise, HSE06 was 0.18 eV off on average (13% of the gap). That passed our check. Against 9 measured levels in insulators, which are less surely assigned, HSE06 gave a value for 7, and was 0.54 eV off on average (8% of the insulator's calculated gap), mostly too low. That missed our marks, but beat predicting no change between like cases. Against 36 measured valence offsets at insulators, HSE06 was 0.73 eV off on average (36% of their size), mostly too low. That missed our marks, but beat predicting no change between like cases. HSE06's isotropic hyperfine couplings were a median of 22% from 9 measured ones. That missed our marks, but beat predicting no change between like cases."], "members": [{"member": "in charge −1, 6.7 Å into the 4H-SiC from interface 1, the Si face, (0001), of 4H-SiC under SiO₂; in charge −2, 6.6 Å into the 4H-SiC from interface 1, the Si face, (0001), of 4H-SiC under SiO₂ (started beside C102)", "HISS": 3.25}, {"member": "in charge −1, 3.1 Å into the 4H-SiC from interface 1, the Si face, (0001), of 4H-SiC under SiO₂; in charge −2, 3.1 Å into the 4H-SiC from interface 1, the Si face, (0001), of 4H-SiC under SiO₂ (started beside C125)", "HSE06": 3.18, "HISS": 3.73, "TASK": 2.91, "r²SCAN": 2.77}, {"member": "in charge −1, 1.5 Å into the 4H-SiC from interface 1, the Si face, (0001), of 4H-SiC under SiO₂; in charge −2, 1.7 Å into the 4H-SiC from interface 1, the Si face, (0001), of 4H-SiC under SiO₂ (started beside C162)", "note": "In charge +1 the atoms ended in different forms in HSE06 and r²SCAN, so part of their difference is one of structure. ", "HSE06": 3.23, "HISS": 3.78, "TASK": 2.98, "r²SCAN": 2.83}, {"member": "in charge −1, 0.9 Å into the amorphous SiO₂ from interface 1, the Si face, (0001), of 4H-SiC under SiO₂; in charge −2, 0.8 Å into the amorphous SiO₂ from interface 1, the Si face, (0001), of 4H-SiC under SiO₂ (started beside O253)", "note": "In HSE06 these two charges are never the lowest together. In HSE06 these atoms have left their sites in the clean stack, by up to 1.8 Å: in charge −1, O253. The energies and levels of such a charge include that rearrangement. In charge −2 the atoms ended in different forms in HSE06 and r²SCAN, so part of their difference is one of structure. In HSE06's charge +2, +1 and 0 one of the stack's own H atoms has left its bond (Si171–H183), which makes another defect. Its energy and levels include that reaction.", "HSE06": 3.78, "HISS": 4.34, "TASK": 3.12, "r²SCAN": 3.26}, {"member": "in charge −1, 1.0 Å into the amorphous SiO₂ from interface 1, the Si face, (0001), of 4H-SiC under SiO₂; in charge −2, 1.0 Å into the amorphous SiO₂ from interface 1, the Si face, (0001), of 4H-SiC under SiO₂ (started beside O278)", "note": "In HSE06's charge +2 and 0 one of the stack's own H atoms has left its bond (O190–H191 and C181–H182), which makes another defect. Its energy and levels include that reaction. In HSE06's charge 0, −1 and −2 the added atom has pushed one of the stack's own over 2 Å away. The place given is the added atom's, and the trap may lie several Å from it.", "HSE06": 3.11, "HISS": 3.62, "TASK": 2.99, "r²SCAN": 2.73}, {"member": "in charge −1, 3.3 Å into the amorphous SiO₂ from interface 1, the Si face, (0001), of 4H-SiC under SiO₂; in charge −2, 3.3 Å into the amorphous SiO₂ from interface 1, the Si face, (0001), of 4H-SiC under SiO₂ (started beside O232)", "note": "In r²SCAN the search found a lower electronic state for charge −2, whose energy is given without a relaxation of its own. In HSE06 these atoms have left their sites in the clean stack, by up to 1.8 Å: in charge +2, Si215; in charge 0, −1 and −2, O267. The energies and levels of such a charge include that rearrangement.", "HSE06": 4.02, "HISS": 4.47, "TASK": 3.82, "r²SCAN": 3.4}]}, {"quantity": "the formation energy of charge −2, in eV, with atoms exchanged with their elements and the Fermi level at the valence edge of 4H-SiC", "methods_and_checks": ["Plane-wave PAW DFT, with waves that fade out about a cutoff of 510 eV and end at 561, the one k-point (¼, ¼, ¼) and 0.01 eV of Gaussian smearing. The meta-GGA r²SCAN and the screened hybrid HSE06 each relaxed all the atoms, at a fixed lattice. Each cell is a periodic stack of 200 to 350 atoms or so, and a charge's images are corrected for in a model of layered dielectrics. Each charge has the lowest form that a search found near that site with the charge kept at the defect. Where a level lies outside the stack's gap, one of its charges is only metastable, and may lie several eV over a form that gives its carrier to the bands. A layer's band edges are calculated apart, in the same functional on a k-mesh, and lined up by the potential at its inner atoms. They are the bulk material's, and lack a thin layer's confinement, though a monolayer's are those of the lone sheet. A crystal's have r²SCAN's shift from spin–orbit coupling, which nothing else has, and a glass's lie in the tails of its bands. Against 10 measured levels of dangling bonds at Si and SiC under SiO₂, HSE06 was 0.58 eV off on average (28% of the gap). That failed our check, as it did no better between like cases than predicting no change. On Si its +1/0 levels were on average 0.31 eV too low (28%), and its 0/−1 levels 0.13 eV too high (12%). On SiC those of a C adatom over a second-layer C, which may not be the measured centre, were 2.01 eV too high (62%). On the hollow site, which was tried afterwards, its +1/0 level was 0.43 eV too low (13%), and its 0/−1 level 0.92 eV too high (28%). Against 46 measured levels of main-group defects in bulk crystals, placed in the middle of such stacks' channels, HSE06 gave a value for 43, and was 0.13 eV off on average (7% of the gap). That missed our marks, but beat predicting no change between like cases. Against 24 measured levels of transition metals placed likewise, HSE06 was 0.18 eV off on average (13% of the gap). That passed our check. Against 9 measured levels in insulators, which are less surely assigned, HSE06 gave a value for 7, and was 0.54 eV off on average (8% of the insulator's calculated gap), mostly too low. That missed our marks, but beat predicting no change between like cases. Against 36 measured valence offsets at insulators, HSE06 was 0.73 eV off on average (36% of their size), mostly too low. That missed our marks, but beat predicting no change between like cases. HSE06's isotropic hyperfine couplings were a median of 22% from 9 measured ones. That missed our marks, but beat predicting no change between like cases."], "members": [{"member": "6.6 Å into the 4H-SiC from interface 1, the Si face, (0001), of 4H-SiC under SiO₂ (started beside C102)", "HSE06": 11.75, "HISS": 12.64, "r²SCAN": 10.88}, {"member": "3.1 Å into the 4H-SiC from interface 1, the Si face, (0001), of 4H-SiC under SiO₂ (started beside C125)", "HSE06": 11.79, "HISS": 12.86, "r²SCAN": 10.84}, {"member": "1.7 Å into the 4H-SiC from interface 1, the Si face, (0001), of 4H-SiC under SiO₂ (started beside C162)", "note": "In charge +1 the atoms ended in different forms in HSE06 and r²SCAN, so part of their difference is one of structure. ", "HSE06": 10.79, "HISS": 11.68, "r²SCAN": 9.84}, {"member": "0.8 Å into the amorphous SiO₂ from interface 1, the Si face, (0001), of 4H-SiC under SiO₂ (started beside O253)", "note": "In HSE06 these atoms have left their sites in the clean stack, by up to 1.8 Å: in charge −1, O253. The energies and levels of such a charge include that rearrangement. In charge −2 the atoms ended in different forms in HSE06 and r²SCAN, so part of their difference is one of structure. In HSE06's charge +2, +1 and 0 one of the stack's own H atoms has left its bond (Si171–H183), which makes another defect. Its energy and levels include that reaction.", "HSE06": 11.03, "HISS": 12.16, "r²SCAN": 9.99}, {"member": "1.0 Å into the amorphous SiO₂ from interface 1, the Si face, (0001), of 4H-SiC under SiO₂ (started beside O278)", "note": "In HSE06's charge +2 and 0 one of the stack's own H atoms has left its bond (O190–H191 and C181–H182), which makes another defect. Its energy and levels include that reaction. In HSE06's charge 0, −1 and −2 the added atom has pushed one of the stack's own over 2 Å away. The place given is the added atom's, and the trap may lie several Å from it.", "HSE06": 7.06, "HISS": 7.87, "r²SCAN": 6.01}, {"member": "3.3 Å into the amorphous SiO₂ from interface 1, the Si face, (0001), of 4H-SiC under SiO₂ (started beside O232)", "note": "In r²SCAN the search found a lower electronic state for charge −2, whose energy is given without a relaxation of its own. In HSE06 these atoms have left their sites in the clean stack, by up to 1.8 Å: in charge +2, Si215; in charge 0, −1 and −2, O267. The energies and levels of such a charge include that rearrangement.", "HSE06": 11.37, "HISS": 12.32, "r²SCAN": 10.21}], "agreement": {"margin": 0.05, "all methods": {"on_each_member's_sign": {"agree": 6, "disagree": 0}, "on_each_pair's_order": {"agree": 14, "disagree": 0, "too_close_to_tell": 1}}, "HISS against HSE06": {"on_each_member's_sign": {"agree": 6, "disagree": 0}, "on_each_pair's_order": {"agree": 14, "disagree": 0, "too_close_to_tell": 1}, "mean_difference": 0.957, "mean_absolute_difference_as_percent_of_the_mean_size": 9.0, "mean_absolute_difference_in_changes_between_members_as_percent_of_their_mean_size": 8.2}, "r²SCAN against HSE06": {"on_each_member's_sign": {"agree": 6, "disagree": 0}, "on_each_pair's_order": {"agree": 14, "disagree": 0, "too_close_to_tell": 1}, "mean_difference": -1.0, "mean_absolute_difference_as_percent_of_the_mean_size": 9.4, "mean_absolute_difference_in_changes_between_members_as_percent_of_their_mean_size": 6.8}}}, {"quantity": "the level +2/0, in eV over the valence edge of 4H-SiC", "methods_and_checks": ["Plane-wave PAW DFT, with waves that fade out about a cutoff of 510 eV and end at 561, the one k-point (¼, ¼, ¼) and 0.01 eV of Gaussian smearing. The meta-GGA r²SCAN and the screened hybrid HSE06 each relaxed all the atoms, at a fixed lattice. Each cell is a periodic stack of 200 to 350 atoms or so, and a charge's images are corrected for in a model of layered dielectrics. Each charge has the lowest form that a search found near that site with the charge kept at the defect. Where a level lies outside the stack's gap, one of its charges is only metastable, and may lie several eV over a form that gives its carrier to the bands. A layer's band edges are calculated apart, in the same functional on a k-mesh, and lined up by the potential at its inner atoms. They are the bulk material's, and lack a thin layer's confinement, though a monolayer's are those of the lone sheet. A crystal's have r²SCAN's shift from spin–orbit coupling, which nothing else has, and a glass's lie in the tails of its bands. Against 10 measured levels of dangling bonds at Si and SiC under SiO₂, HSE06 was 0.58 eV off on average (28% of the gap). That failed our check, as it did no better between like cases than predicting no change. On Si its +1/0 levels were on average 0.31 eV too low (28%), and its 0/−1 levels 0.13 eV too high (12%). On SiC those of a C adatom over a second-layer C, which may not be the measured centre, were 2.01 eV too high (62%). On the hollow site, which was tried afterwards, its +1/0 level was 0.43 eV too low (13%), and its 0/−1 level 0.92 eV too high (28%). Against 46 measured levels of main-group defects in bulk crystals, placed in the middle of such stacks' channels, HSE06 gave a value for 43, and was 0.13 eV off on average (7% of the gap). That missed our marks, but beat predicting no change between like cases. Against 24 measured levels of transition metals placed likewise, HSE06 was 0.18 eV off on average (13% of the gap). That passed our check. Against 9 measured levels in insulators, which are less surely assigned, HSE06 gave a value for 7, and was 0.54 eV off on average (8% of the insulator's calculated gap), mostly too low. That missed our marks, but beat predicting no change between like cases. Against 36 measured valence offsets at insulators, HSE06 was 0.73 eV off on average (36% of their size), mostly too low. That missed our marks, but beat predicting no change between like cases. HSE06's isotropic hyperfine couplings were a median of 22% from 9 measured ones. That missed our marks, but beat predicting no change between like cases."], "members": [{"member": "in charge +2, 1.4 Å into the amorphous SiO₂ from interface 1, the Si face, (0001), of 4H-SiC under SiO₂; in charge 0, 1.0 Å into the amorphous SiO₂ from interface 1, the Si face, (0001), of 4H-SiC under SiO₂ (started beside O253)", "note": "In HSE06 these atoms have left their sites in the clean stack, by up to 1.8 Å: in charge −1, O253. The energies and levels of such a charge include that rearrangement. In charge −2 the atoms ended in different forms in HSE06 and r²SCAN, so part of their difference is one of structure. In HSE06's charge +2, +1 and 0 one of the stack's own H atoms has left its bond (Si171–H183), which makes another defect. Its energy and levels include that reaction.", "HSE06": 0.24, "HISS": 0.53, "TASK": -0.21, "r²SCAN": -0.17}, {"member": "in charge +2, 3.4 Å into the amorphous SiO₂ from interface 1, the Si face, (0001), of 4H-SiC under SiO₂; in charge 0, 2.1 Å into the amorphous SiO₂ from interface 1, the Si face, (0001), of 4H-SiC under SiO₂ (started beside O221)", "note": "In charge +2 and +1 the atoms ended in different forms in HSE06 and r²SCAN, so part of their difference is one of structure. In HSE06's charge +2 the defect's rebonding has left Si176 short of a bond, about 7 Å away and 1.3 Å into the 4H-SiC from interface 1, the Si face, (0001), of 4H-SiC under SiO₂. A carrier on such an atom counts as staying at the defect, but the place given and the model of the images don't follow it there. In HSE06's charge +2, +1, 0 and −1 one of the stack's own H atoms has left its bond (O190–H191), which makes another defect. Its energy and levels include that reaction.", "HISS": 1.25, "TASK": 0.65, "r²SCAN": 0.59}]}]}